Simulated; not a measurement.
{"formula": "BaAu2Si", "space_group": "I-42d", "property": "orbital make-up of the electronic states", "method": {"name": "r²SCAN, with Löwdin's projections of the states", "program": "our DFT code", "known_error": "In our tests on 61 crystals, our DFT code and VASP agreed within 0.05 eV on a centre and 1 point on a share nine times in ten, but another choice of orbitals often changes a share by 10 to 60% of itself, and typically moves a centre by 0.1 eV, or by 0.3 for an early metal's d and 0.7 for a metal's p."}, "notes": ["Our DFT code projects the states on free atoms' orbitals, made orthogonal by Löwdin's method, and our own script averages over energy, so counts and shares are approximate.", "A shell's centre is the mean energy of the middle 80% of its filled states, over all its element's atoms, and its marks are the means around their 10% and 90% points. Its count includes its share of the bonds, so a formally empty shell has one too.", "Energies are from the Fermi level, and states are counted down to −12 eV, or −17 for Ba 5p and Si 3p. A shell may have gaps between its marks, so its centre is a mean and needn't be a level. Weight in a distant band can pull a mark far out, and the centre too.", "Densities of states are of both spins, and are converged to about 5%, except beside narrow peaks and in dips. Those at the Fermi level are averaged over about 0.1 eV, so beside a steep edge they take in its tail.", "The rest of the states lies in shells that aren't named, such as most elements' outer s, or in no orbital, as between the atoms. Most metals' empty p shells aren't projected on, so their neighbours' counts and shares take in part of that weight.", "The empty d shell of Ba is projected on for the shares, and not for the counts.", "The d shell of Ba is wide enough to take in part of the neighbours' states, so its weight at the Fermi level can be too high.", "These states are calculated without spin–orbit coupling, which would split Au 5d and Ba 5p."], "caution": "The crystal's structure or ground state is in some doubt; see the notes after the results.", "values": {"filled_shells": {"Ba 5p": {"electrons_per_atom": 6.0, "centre_eV": -14.29, "lower_mark_eV": -14.4, "upper_mark_eV": -14.2}, "Au 5d": {"electrons_per_atom": 9.7, "centre_eV": -4.93, "lower_mark_eV": -6.3, "upper_mark_eV": -3.7}, "Si 3p": {"electrons_per_atom": 3.6, "centre_eV": -2.73, "lower_mark_eV": -6.6, "upper_mark_eV": -0.5}}, "states_at_the_fermi_level_per_eV_per_atom": 0.083, "mean_states_per_eV_per_atom_in_ranges_from_the_fermi_level": {"−1.5 to 0 eV": 0.44, "−0.3 to 0 eV": 0.13, "0 to 0.3 eV": 0.23, "0 to 1.5 eV": 0.42}, "shares_at_the_fermi_level_percent": {"Si 3p": 33, "Ba 5d": 28, "Au 5d": 10, "the rest": 29}, "states_at_the_fermi_level_per_eV_per_atom_of_its_element": {"Ba 5d": 0.093, "Au 5d": 0.016, "Si 3p": 0.11}}, "structure": {"cell": {"a": 5.419, "c": 15.891}, "sites": [["Ba", "4a", 0, 0, 0], ["Au", "8d", 0.4386, 0.25, 0.125], ["Si", "4b", 0, 0, 0.5]], "relaxed_in": "r²SCAN", "starting_structure": "a calculated one from the Alexandria database"}, "ground_state": {"method": "r²SCAN", "program": "our DFT code", "energy_above_hull_meV_per_atom": 86, "magnetic_order": "none"}, "notes_on_the_results": {"notes": ["Within 1.5 eV of the Fermi level the density of states, per eV and atom and averaged over about 0.1 eV, is highest (0.83) at +0.60 eV. It stays above half of that from +0.28 to +0.83 eV. Within 1.5 eV of the Fermi level it is lowest (0.070) at −0.05 eV.", "The remaining notes are on the crystal's structure and ground state.", "The ground state's bands, in r²SCAN, touch or overlap only slightly, and that functional can close a real gap."]}, "run_times": {"this_property": ["Our DFT code, r²SCAN single point with density of states, 2 runs (8 atoms, 7×7×7 k-mesh, 13×13×13 k-mesh for the density of states): 51 to 77 s each on 16 vCPUs (Intel Xeon).", "Of these, the runs added for the analysis of the shells (methods run: r²SCAN) used 21 vCPU-minutes.", "Of these, the runs added for the analysis of the Fermi level (methods run: r²SCAN) used 14 vCPU-minutes.", "A calculation may also rest on runs that weren't added for it."]}}